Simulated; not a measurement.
{"property": "binding energies and charge levels of a defect pair", "host": "4H-SiC", "formula": "SiC", "space_group": "P6_3mc", "defect": "Sc on a site of Si next to a vacancy of Si", "symbol": "Sc_Si–v_Si", "method": "The defects' values and the gaps are calculated by DFT, and not measured. The main ones are the hybrid HSE06's, with r²SCAN's beside them where those were obtained. The program is the DFT code (and for some runs version 0.2.0), a plane-wave PAW code, at 420 eV, with one mean-value k-point in each supercell. In every functional the cell is held at r²SCAN's lattice, and the host's sites and the distances between them are r²SCAN's. At each charge r²SCAN relaxed many starts in the small cell (sites, bonds made or broken, spins and random moves), and the best of those in the main cell. HSE06 then relaxed the best few at the charges that might be stable, with further starts where a carrier might settle on one atom. In the main cell the lowest states' energies add r²SCAN's change from that k-point to a 2×2×2 mesh. Charged cells have Kumagai and Oba's correction (Phys. Rev. B 89, 195205), by our own code, with the static permittivity. Band edges are the perfect crystal's in the same functional, a hybrid's from a coarse mesh plus r²SCAN's change to a fine one, and they aren't shifted to the measured gap. As a check of the size, r²SCAN's lowest structures were relaxed again in the large cell. There is no spin–orbit coupling, dispersion term or vibrational energy. Each run's spin is collinear and fixed. Open shells with no net spin were tried only on dangling bonds in a covalent crystal, or where some moments had turned over by themselves. Holes on separate anions were mostly tried only with parallel spins, so their net spin is undecided.", "known_error": "Against 60 measured levels of pairs, most of them in Si and none a deep one in an oxide, this method's HSE06 missed by 0.09 eV on average and by at most 0.42, so close levels or spins may be in the wrong order, and 14 of the 60 came out metastable or at or beyond a band's edge. Against 18 measured binding energies HSE06 missed by 0.21 eV on average and by at most 0.74, nearly always binding too strongly. Other functionals' values weren't checked against measurements. Levels in wide-gap oxides and nitrides are probably less sure, since they move with the share of exact exchange. The large cell moved about 95% of r²SCAN's levels and bindings by 0.09 eV or less, though it tends to move a layered host's further. Searching 61 defects again, with three times the random moves, found a lower state in HSE06 for 5 of them, by 0.2 to 0.5 eV, and at 7 of 183 stable charges.", "definitions": "The two parts are nearest neighbours of their kinds of site, and an interstitial lies beside its partner or on an atom beside it. A binding energy is the separate parts' energy less the pair's, so it's positive where they attract. At a fixed charge the parts share it in the cheapest way that their counted states allow, which may leave a hole (h⁺) or an electron (e⁻) to the crystal. At a given Fermi level each has its own stable charge, and electrons come and go at that level. A neutral defect is the lowest of its neutral state and its charged ones with their carriers given to the crystal, at the band's edge or self-trapped. Each charge has the lowest sites, shape and spin that were found for it, so a level may join states on unlike sites. Levels are thermodynamic. Stable charges, structures and unlabelled values are HSE06's. A level at or just beyond an edge is of a localised state, and may lie inside the real gap, above all where HSE06's is too narrow. Another functional's values are for the same charges, from its own valence band, and may lie outside its own gap. They're left out where no such state was obtained in it, or its lowest isn't counted. A state isn't counted if a carrier has over 30% of its weight spread on the far half of the atoms, so shallow, hydrogen-like levels are missing, and such a donor or acceptor shows as charged across the gap. Nor is one in which the host breaks down at an extreme charge, by joining its anions with more holes than the parts bring or by further atoms leaving their sites, though most that have a milder charge's shape do count, as do most pairs with v_O at +2. Such states weren't searched in full. A state's energy is its cell's less the perfect cell's, with its electrons exchanged at the valence band's top and no reservoir for its atoms. Its nearest atoms are in Å from its middle. An atom's moment is the spin in its share of the cell, which can be a neighbour's dangling bond's. A small v is a vacancy.", "notes_with_values_in_HSE06_unless_they_name_another_method": ["Some of these results are doubtful; see the notes after them."], "band_gap_eV": {"HSE06": 3.14, "r2SCAN": 2.6}, "binding_energies": {"at_fixed_charge": [{"reaction": "Sc_Si(0) + v_Si(0) → Sc_Si–v_Si(0)", "binding_eV": {"HSE06": 0.94, "r2SCAN": 0.61, "r2SCAN_in_the_large_cell": 0.57}}, {"reaction": "Sc_Si(-1) + v_Si(0) → Sc_Si–v_Si(-1)", "binding_eV": {"HSE06": 0.25}}, {"reaction": "Sc_Si(-1) + v_Si(-1) → Sc_Si–v_Si(-2)", "binding_eV": {"HSE06": -0.45, "r2SCAN": -0.46, "r2SCAN_in_the_large_cell": -0.43}}, {"reaction": "Sc_Si(-1) + v_Si(-2) → Sc_Si–v_Si(-3)", "binding_eV": {"HSE06": -0.63, "r2SCAN": -0.67, "r2SCAN_in_the_large_cell": -0.62}}, {"reaction": "Sc_Si(-1) + v_Si(-3) → Sc_Si–v_Si(-4)", "binding_eV": {"HSE06": -0.9, "r2SCAN": -0.95, "r2SCAN_in_the_large_cell": -0.9}}], "by_fermi_level_in_HSE06": [{"fermi_level": "the valence band's top", "reaction": "Sc_Si(0) + v_Si(0) → Sc_Si–v_Si(0)", "doubt": "Undecided, since in HSE06 it would move by +0.5 eV with the rearranged states that aren't counted.", "binding_eV": {"HSE06": 0.94}}, {"fermi_level": "mid-gap", "reaction": "Sc_Si(-1) + v_Si(-1) → Sc_Si–v_Si(-1) + e⁻", "binding_eV": {"HSE06": -0.03}}, {"fermi_level": "the conduction band's bottom", "reaction": "Sc_Si(-1) + v_Si(-4) → Sc_Si–v_Si(-4) + e⁻", "binding_eV": {"HSE06": -0.93}}], "between_neutral_defects_in_HSE06": {"binding_eV": {"HSE06": 0.94}, "with_their_carriers_in_the_crystal": []}}, "stable_charges_in_HSE06": [0, -1, -2, -3, -4], "charge_transition_levels": [{"transition": "(0/-1)", "above_valence_band_eV": {"HSE06": 1.16}, "below_conduction_band_in_HSE06_eV": 1.98}, {"transition": "(-1/-2)", "above_valence_band_eV": {"HSE06": 1.99}, "below_conduction_band_in_HSE06_eV": 1.15}, {"transition": "(-2/-3)", "above_valence_band_eV": {"HSE06": 2.61, "r2SCAN": 2.24, "r2SCAN_in_the_large_cell": 2.23}, "below_conduction_band_in_HSE06_eV": 0.53}, {"transition": "(-3/-4)", "above_valence_band_eV": {"HSE06": 2.96, "r2SCAN": 2.63, "r2SCAN_in_the_large_cell": 2.62}, "below_conduction_band_in_HSE06_eV": 0.18}], "parts_alone": {"Sc_Si": {"stable_charges_in_HSE06": [0, -1], "charge_transition_levels": [{"transition": "(0/-1)", "above_valence_band_eV": {"HSE06": 0.47, "r2SCAN": 0.23, "r2SCAN_in_the_large_cell": 0.2}, "below_conduction_band_in_HSE06_eV": 2.67}], "levels_at_or_just_beyond_an_edge_in_HSE06": [{"transition": "(+1/0)", "above_valence_band_eV": {"HSE06": -0.04, "r2SCAN": -0.22}, "below_conduction_band_in_HSE06_eV": 3.18}]}, "v_Si": {"stable_charges_in_HSE06": [0, -1, -2, -3, -4], "charge_transition_levels": [{"transition": "(0/-1)", "above_valence_band_eV": {"HSE06": 1.3, "r2SCAN": 0.9, "r2SCAN_in_the_large_cell": 0.9}, "below_conduction_band_in_HSE06_eV": 1.84}, {"transition": "(-1/-2)", "above_valence_band_eV": {"HSE06": 2.42, "r2SCAN": 2.03, "r2SCAN_in_the_large_cell": 2.03}, "below_conduction_band_in_HSE06_eV": 0.72}, {"transition": "(-2/-3)", "above_valence_band_eV": {"HSE06": 2.69, "r2SCAN": 2.34, "r2SCAN_in_the_large_cell": 2.35}, "below_conduction_band_in_HSE06_eV": 0.45}, {"transition": "(-3/-4)", "above_valence_band_eV": {"HSE06": 3.11, "r2SCAN": 2.77, "r2SCAN_in_the_large_cell": 2.73}, "below_conduction_band_in_HSE06_eV": 0.03}], "levels_at_or_just_beyond_an_edge_in_HSE06": [{"transition": "(+1/0)", "above_valence_band_eV": {"HSE06": 0.0, "r2SCAN": -0.17}, "below_conduction_band_in_HSE06_eV": 3.14}]}}, "states": [{"method": "HSE06, with r²SCAN's change to the finer mesh in its energy", "charge": 3, "stable_for_fermi_levels_eV": null, "net_spin_μB": 0, "structure": "One Sc lies 0.42 Å from a 4-fold site of Si, with 5 C at 2.09 to 2.72 Å. A 4-fold site of Si is empty, 2.95 Å from the Sc.", "energy_eV": {"HSE06": -850.985}, "of_which_Kumagai_Oba_correction_eV": 1.079}, {"method": "HSE06, with r²SCAN's change to the finer mesh in its energy", "charge": 2, "stable_for_fermi_levels_eV": null, "net_spin_μB": 3, "structure": "One Sc lies on a 4-fold site of Si, with 5 C at 2.09 to 2.90 Å. A 4-fold site of Si is empty, 2.80 Å from the Sc. Its largest moments, in μB, are 1.17 on C, 0.67 on C, 0.52 on C, -0.30 on C, -0.26 on C and 0.24 on Sc.", "energy_eV": {"HSE06": -851.984}, "of_which_Kumagai_Oba_correction_eV": 0.468}, {"method": "HSE06, with r²SCAN's change to the finer mesh in its energy", "charge": 1, "stable_for_fermi_levels_eV": null, "net_spin_μB": 2, "structure": "One Sc lies on a 4-fold site of Si, with 4 C at 2.10 to 2.19 Å. A 4-fold site of Si is empty, 2.83 Å from the Sc. Its largest moments, in μB, are 1.21 on C, 0.66 on C, -0.33 on C, -0.26 on C and 0.12 on Sc. With opposed moments it may be a broken-symmetry stand-in, in which case the true spin state and the gaps to other spins may differ.", "energy_eV": {"HSE06": -852.297}, "of_which_Kumagai_Oba_correction_eV": 0.083}, {"method": "HSE06, with r²SCAN's change to the finer mesh in its energy", "charge": 0, "stable_for_fermi_levels_eV": [0.0, 1.16], "net_spin_μB": 1, "structure": "One C lies between the sites, with 1 C at 1.62 Å, 2 Si at 2.03 to 2.05 Å and 1 Sc at 2.50 Å. One Sc lies 0.36 Å from a 4-fold site of Si, with 5 C at 2.11 to 2.86 Å. A 4-fold site of C is empty, 1.04 Å from the C and 1.53 Å from the Sc. A 4-fold site of Si is empty, 1.34 Å from the C and 2.79 Å from the Sc. The two empty sites are 1.88 Å apart. Those two atoms are 2.50 Å apart. Its largest moments, in μB, are 0.70 on C, 0.70 on C and -0.55 on C. With opposed moments it may be a broken-symmetry stand-in, in which case the true spin state and the gaps to other spins may differ.", "energy_eV": {"HSE06": -853.143}, "of_which_Kumagai_Oba_correction_eV": 0, "nearest_atoms": ["C -0.79 0.34 -0.32", "Sc 1.13 -1.16 0.20", "C -1.60 1.75 -0.35", "Si -1.84 -1.23 0.43", "Si -0.26 -0.30 -2.20", "C 3.04 -0.41 -0.29", "C 1.57 2.26 -0.34", "C -0.16 1.28 2.51", "C 1.36 -1.36 2.34", "C 1.40 -3.28 -0.28"], "next_state_found": {"method": "HSE06, with r²SCAN's change to the finer mesh in its energy", "higher_by_eV": {"HSE06": 0.04}, "net_spin_μB": 3, "structure": "One Sc lies 0.38 Å from a 4-fold site of Si, with 5 C at 2.12 to 2.89 Å. A 4-fold site of Si is empty, 2.77 Å from the Sc. Of the host's other atoms, these have drawn together: C–C from 3.08 to 1.51 Å. Of the host's other atoms, these have drawn apart: C–Si from 1.88 to 2.64 Å. Its largest moments, in μB, are 0.72 on C, 0.72 on C, 0.41 on C and 0.22 on C."}}, {"method": "HSE06, with r²SCAN's change to the finer mesh in its energy", "charge": -1, "stable_for_fermi_levels_eV": [1.16, 1.99], "net_spin_μB": 2, "structure": "One Sc lies 0.38 Å from a 4-fold site of Si, with 5 C at 2.12 to 2.89 Å. A 4-fold site of Si is empty, 2.75 Å from the Sc. Of the host's other atoms, these have drawn together: C–C from 3.08 to 1.80 Å. Its largest moments, in μB, are 0.69 on C, 0.68 on C and 0.16 on C.", "energy_eV": {"HSE06": -851.979}, "of_which_Kumagai_Oba_correction_eV": 0.22, "nearest_atoms": ["Sc 0.65 -1.21 -0.08", "C -1.16 0.15 -0.61", "C -2.08 1.70 -0.63", "C 2.58 -0.49 -0.59", "C 1.09 2.18 -0.63", "C -0.64 1.19 2.21", "C 0.88 -1.45 2.07", "C 0.91 -3.37 -0.57"], "next_state_found": {"method": "HSE06, with r²SCAN's change to the finer mesh in its energy", "higher_by_eV": {"HSE06": 0.02}, "net_spin_μB": 0, "structure": "One Sc lies 0.38 Å from a 4-fold site of Si, with 5 C at 2.12 to 2.89 Å. A 4-fold site of Si is empty, 2.75 Å from the Sc. Of the host's other atoms, these have drawn together: C–C from 3.08 to 1.82 Å. Its largest moments, in μB, are 0.70 on C and -0.69 on C. With opposed moments it may be a broken-symmetry stand-in, in which case the true spin state and the gaps to other spins may differ."}}, {"method": "HSE06, with r²SCAN's change to the finer mesh in its energy", "charge": -2, "stable_for_fermi_levels_eV": [1.99, 2.61], "net_spin_μB": 3, "structure": "One Sc lies on a 4-fold site of Si, with 5 C at 2.05 to 2.94 Å. A 4-fold site of Si is empty, 2.90 Å from the Sc. Its largest moments, in μB, are 0.61 on C, 0.60 on C, 0.59 on C and 0.58 on C.", "energy_eV": {"HSE06": -849.991}, "of_which_Kumagai_Oba_correction_eV": 0.784, "nearest_atoms": ["Sc 0.76 -0.44 1.16", "C -0.99 0.56 0.76", "C -0.76 2.36 -1.83", "C -2.44 -0.53 -1.83", "C 0.95 -0.55 -1.78", "C 0.77 -2.48 0.65", "C 2.55 0.57 0.65", "C 0.78 -0.45 3.36"], "next_state_found": {"method": "HSE06, with r²SCAN's change to the finer mesh in its energy", "higher_by_eV": {"HSE06": 0.09}, "net_spin_μB": 3, "structure": "One Sc lies on a 4-fold site of Si, with 4 C at 2.06 to 2.16 Å. A 4-fold site of Si is empty, 2.95 Å from the Sc. Its largest moments, in μB, are 0.63 on C, 0.62 on C, 0.56 on C and 0.54 on C."}}, {"method": "HSE06, with r²SCAN's change to the finer mesh in its energy", "charge": -3, "stable_for_fermi_levels_eV": [2.61, 2.96], "net_spin_μB": 2, "structure": "One Sc lies 0.41 Å from a 4-fold site of Si, with 5 C at 2.05 to 2.69 Å. A 4-fold site of Si is empty, 2.71 Å from the Sc. Its largest moments, in μB, are 0.54 on C, 0.54 on C and 0.49 on C.", "energy_eV": {"HSE06": -847.383}, "of_which_Kumagai_Oba_correction_eV": 1.672, "nearest_atoms": ["Sc -0.73 -0.42 1.06", "C 1.04 0.60 0.87", "C -0.96 -0.55 -1.62", "C 2.42 -0.52 -1.72", "C 0.75 2.36 -1.73", "C -0.81 -2.51 0.74", "C -2.58 0.55 0.74", "C -0.80 -0.46 3.38"], "next_state_found": {"method": "HSE06, with r²SCAN's change to the finer mesh in its energy", "higher_by_eV": {"HSE06": 0.08}, "net_spin_μB": 0, "structure": "One Sc lies 0.56 Å from a 4-fold site of Si, with 4 C at 2.13 to 2.34 Å. A 4-fold site of Si is empty, 2.52 Å from the Sc. Of the host's other atoms, these have drawn together: C–C from 3.08 to 1.76 Å."}}, {"method": "HSE06, with r²SCAN's change to the finer mesh in its energy", "charge": -4, "stable_for_fermi_levels_eV": [2.96, 3.14], "net_spin_μB": 1, "structure": "One Sc lies between the sites, with 5 C at 2.03 to 2.43 Å and 2 Si at 2.59 Å. A 4-fold site of Si is empty, 1.44 Å from the Sc. A 4-fold site of Si is empty, 1.70 Å from the Sc. The two empty sites are 3.08 Å apart. Of the host's other atoms, these have drawn together: Si–C from 3.15 to 1.98 Å. Its largest moments, in μB, are 0.69 on C.", "energy_eV": {"HSE06": -844.425}, "of_which_Kumagai_Oba_correction_eV": 2.77, "nearest_atoms": ["Sc 0.00 0.11 -0.19", "C -0.01 -2.80 -1.79", "C -1.62 1.72 0.61", "C 0.00 -1.16 1.40", "C 1.62 1.74 0.62", "C -1.66 0.07 -1.80", "C 1.67 0.08 -1.80", "C 0.00 0.84 3.48", "Si -1.66 1.80 -1.22", "Si 1.67 1.81 -1.22"], "next_state_found": {"method": "HSE06, with r²SCAN's change to the finer mesh in its energy", "higher_by_eV": {"HSE06": 0.11}, "net_spin_μB": 1, "structure": "One Sc lies on a 4-fold site of Si, with 4 C at 2.05 to 2.22 Å. A 4-fold site of Si is empty, 2.80 Å from the Sc. Its largest moments, in μB, are 0.39 on C and 0.38 on C."}}, {"method": "HSE06, with r²SCAN's change to the finer mesh in its energy", "charge": -5, "stable_for_fermi_levels_eV": null, "net_spin_μB": 0, "structure": "One Sc lies between the sites, with 5 C at 2.02 to 2.38 Å and 2 Si at 2.58 Å. A 4-fold site of Si is empty, 1.53 Å from the Sc. A 4-fold site of Si is empty, 1.62 Å from the Sc. The two empty sites are 3.08 Å apart. Of the host's other atoms, these have drawn together: Si–C from 3.15 to 1.93 Å. Of the host's other atoms, these have drawn apart: Si–C from 1.89 to 2.64 Å.", "energy_eV": {"HSE06": -840.846}, "of_which_Kumagai_Oba_correction_eV": 4.239}], "search": {"charges_tried": [-5, -4, -3, -2, -1, 0, 1, 2, 3], "r2SCAN_relaxations_in_the_small_cell": 552, "r2SCAN_relaxations_in_the_main_cell": 129, "HSE06_relaxations": 46}, "host_crystal": {"lattice": "relaxed in r²SCAN", "primitive_cell_Å": ["3.0775 0.0000 0.0000", "-1.5388 2.6652 0.0000", "0.0000 0.0000 10.0765"], "atoms_Å": ["Si 0.0000 0.0000 10.0762", "Si 0.0000 0.0000 5.0380", "Si 0.0000 1.7768 2.5194", "Si 1.5388 0.8884 7.5577", "C 0.0000 0.0000 1.8885", "C 0.0000 0.0000 6.9268", "C 0.0000 1.7768 4.4143", "C 1.5388 0.8884 9.4526"], "static_permittivity_in_r2SCAN_xx_yy_zz": [9.7, 9.7, 10.4], "supercells": {"small": {"atoms": 96, "nearest_image_Å": 10.7}, "main": {"atoms": 160, "nearest_image_Å": 12.3, "matrix": [[0, 4, 0], [2, -1, -1], [-5, -2, 0]], "k_point": [0.188, 0.145, 0.25]}, "large": {"atoms": 320, "nearest_image_Å": 15.9}}}, "notes_on_the_results": {"notes_with_values_in_HSE06_unless_they_name_another_method": ["Sc_Si–v_Si(0) is metastable: in r²SCAN the same atoms are 3.36 eV lower as another defect, which isn't counted and wasn't itself searched. There: One C lies 0.40 Å from a 4-fold site of Si, with 3 C at 1.58 to 1.59 Å. One Sc lies 0.36 Å from a 4-fold site of Si, with 4 C at 2.12 to 2.94 Å. A 4-fold site of C is empty, 2.28 Å from the C and 1.53 Å from the Sc. Those two atoms are 3.12 Å apart. Its largest moments, in μB, are 0.57 on C.", "Sc_Si–v_Si(0) has another spin within 0.1 eV, so its spin is undecided.", "Sc_Si–v_Si(0) has more of the host's atoms off their sites than at -1, so its further carriers may be held by the rearranged host as much as by the defect.", "Sc_Si–v_Si(-1) is metastable: in r²SCAN the same atoms are 2.26 eV lower as another defect, which isn't counted and wasn't itself searched. There: One C lies 0.39 Å from a 4-fold site of Si, with 3 C at 1.59 Å. One Sc lies 0.42 Å from a 4-fold site of Si, with 3 C at 2.16 to 2.20 Å and 2 Si at 2.73 to 2.76 Å. A 4-fold site of C is empty, 2.27 Å from the C and 1.48 Å from the Sc. Those two atoms are 3.09 Å apart. Its largest moments, in μB, are 0.59 on C, 0.25 on Si, 0.23 on Sc and 0.20 on Si.", "Sc_Si–v_Si(-1) has another spin within 0.1 eV, so its spin is undecided.", "Sc_Si–v_Si(-2) is metastable: in r²SCAN the same atoms are 1.54 eV lower as another defect, which isn't counted and wasn't itself searched. There: One C lies on a 4-fold site of Si, with 3 C at 1.64 to 1.65 Å and 1 Sc at 2.47 Å. One Sc lies 0.75 Å from a 4-fold site of Si, with 5 C at 2.21 to 2.54 Å and 4 Si at 2.71 to 2.85 Å. A 4-fold site of C is empty, 2.09 Å from the C and 1.30 Å from the Sc. Those two atoms are 2.47 Å apart. Its largest moments, in μB, are 0.23 on Sc, 0.21 on Si and 0.21 on Si.", "Sc_Si–v_Si(-2) has another spin within 0.1 eV, so its spin is undecided.", "Sc_Si–v_Si(-3) is metastable: in r²SCAN the same atoms are 0.63 eV lower as another defect, which isn't counted and wasn't itself searched. There: One C lies on a 4-fold site of Si, with 3 C at 1.64 to 1.65 Å and 1 Sc at 2.47 Å. One Sc lies 0.79 Å from a 4-fold site of Si, with 5 C at 2.24 to 2.55 Å and 4 Si at 2.62 to 2.86 Å. A 4-fold site of C is empty, 2.11 Å from the C and 1.26 Å from the Sc. Those two atoms are 2.47 Å apart.", "Sc_Si–v_Si(-3) has another spin within 0.1 eV, so its spin is undecided.", "Sc_Si–v_Si(-4) has a charge correction of 2.8 eV, so its energy is less sure.", "In r²SCAN, at some Fermi levels, the atoms of Sc_Si–v_Si are lower as another defect of charge +1, which isn't counted. There: One C lies 0.46 Å from a 4-fold site of Si, with 3 C at 1.53 to 1.54 Å. One Sc lies 0.36 Å from a 4-fold site of Si, with 4 C at 2.12 to 2.83 Å. A 4-fold site of C is empty, 2.35 Å from the C and 1.55 Å from the Sc. Those two atoms are 3.13 Å apart.", "Sc_Si–v_Si(+1) has a state in which atoms of the host have joined or left their sites to take the further holes, which isn't counted. It would lie under the less positive charges for a Fermi level below 1.16 eV.", "Sc_Si(+1) has another spin within 0.1 eV, so its spin is undecided.", "v_Si(+1) is metastable: in r²SCAN the same atoms are 1.97 eV lower as another defect, which isn't counted and wasn't itself searched. There: One C lies 0.46 Å from a 4-fold site of Si, with 3 C at 1.57 to 1.58 Å. A 4-fold site of C is empty, 2.35 Å from the C. Its largest moments, in μB, are 0.59 on C.", "v_Si(0) has another spin within 0.1 eV, so its spin is undecided.", "v_Si(-4) has a charge correction of 3.2 eV, so its energy is less sure.", "In r²SCAN, at some Fermi levels, the atoms of v_Si are lower as another defect of charge +2, which isn't counted. There: One C lies 0.48 Å from a 4-fold site of Si, with 3 C at 1.53 to 1.54 Å. A 4-fold site of C is empty, 2.36 Å from the C.", "v_Si(+3) has a state in which atoms of the host have joined or left their sites to take the further holes, which isn't counted. It would lie under the less positive charges for a Fermi level below 0.23 eV."]}, "run_times": ["search of many r²SCAN relaxations, four at a time, in the small cell, 14 runs (95 to 96 atoms): 622 to 2,210 s each on 16 vCPUs (AMD EPYC).", "r²SCAN relaxation, in the main cell, 130 runs: 28 to 309 s each on 8 vCPUs (AMD EPYC, Intel Xeon).", "HSE06 band edges, in the primitive cell (8 atoms): 8 s on 32 vCPUs (AMD EPYC).", "r²SCAN band edges, in the primitive cell, 2 runs (8 atoms): 6 to 10 s each on 32 vCPUs (AMD EPYC).", "HSE06 relaxation, in the main cell, 47 runs: 5 to 16 s each on one H100.", "r²SCAN single point, in the main cell on 2×2×2 k-points, 53 runs: 32 to 242 s each on 16 vCPUs (AMD EPYC, Intel Xeon).", "r²SCAN single point, in the main cell, 25 runs: 23 to 91 s each on 8 vCPUs (AMD EPYC, Intel Xeon).", "r²SCAN relaxation, in the large cell: 31 s on 32 vCPUs (AMD EPYC).", "r²SCAN relaxation, in the large cell, 5 runs: 6 to 7 s each on one H100."]}